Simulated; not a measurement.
{"film": "porous organosilicate glass (SiCOH) with two methyl groups to three Si", "guest": "Sr", "charge": "+2", "method": "Plane-wave PAW DFT in our DFT code, at Γ, in fixed periodic cells with one added atom of the guest. Many starts were proposed by a learned potential, and r²SCAN found every structure here, with a cutoff of 330 eV, coarse grids and a held total spin. Energies are single points at those structures, with a free spin and the program's search for lower electronic states, in r²SCAN, r²SCAN+rVV10 and PBEsol at 570 eV, and in HSE06 and DD-PBE0 at 510 eV. (The cutoffs are smooth, and the program's warnings quote their upper ends, 10% higher.) Another method may prefer another site, spin or path than r²SCAN's. DD-PBE0 is PBE0 with 1/ε∞ of exact exchange, here 0.54. A full shell with a wide gap was tested for a magnetic state only in r²SCAN. There is no spin–orbit coupling, and no thermal or zero-point term. A cell's highest filled and lowest empty Kohn–Sham levels are given where they lie at the guest, shifted for its images, which can put them outside the gap.", "cells": "The film is modelled by 5 periodic cells, with no surface, which were chosen from 12 for a low energy and a wide gap. Each was built from chosen groups, with no dangling bond, by Wooten, Winer and Weaire's bond switching on our own rough springs, at a chosen 1.12 g/cm³ and around a pore about 1 nm wide, so its chemistry is assumed, and a deposited film has more defects. The learned potential PET-MAD-S 1.6 then relaxed each, with or without a brief anneal, and kept whichever of 50 or more local disturbances lowered it, and r²SCAN+rVV10 relaxed it to zero stress. This record uses 3 of them.", "check_against_measurements": "This film and charge haven't been checked. In the method's main check, which it missed, singly charged ions' barriers in SiO₂ and As₂Se₃ were about a quarter too low. Six looser comparisons were from 56% too low to 31% too high, and four disputed or doubtful measurements were missed by factors of 2 to 9.", "known_errors": "Cells' barriers scatter by a median 21% of their mean. A missed chain leaves a barrier too high, and a missed site too low. Searched twice as hard from another seed, 11 barriers under 2.8 eV moved by a mean of 7% (37% at worst). Higher ones are usually too high: 11 moved by a mean of 12% (39% at worst), mostly downwards. The RPA, at r²SCAN's structures, differed from 113 full shells' barriers by a mean of 4%, and VASP's r²SCAN from 14 barriers by 1%. In cells four times as large, 9 barriers at charge +1 moved by a mean of 1.4%, and 3 other saddles weren't found again. Real films have rarer and deeper traps, and other defects, than a few small cells do.", "film_alone": {"atoms_in_a_cell": {"Si": 27, "C": 18, "O": 45, "H": 54}, "density_g_per_cm3": 1.29, "r²SCAN_permittivity_at_Γ_as_a_median_of_three_cells": {"static": 2.59, "optical": 1.85}, "gap_at_Γ_eV": {"r²SCAN": 6.39, "r²SCAN+rVV10": 6.26, "PBEsol": 5.65, "HSE06": 7.02, "DD-PBE0": 10.24}}, "definitions": "A cell's barrier is the highest top on the lowest chain of hops found that takes the guest from its lowest site to a site at least 10 Å away, and counts from the lowest site. The search, in r²SCAN, pulled the guest from the low sites in many directions, ran elastic bands between some of them, converged the saddles that mattered, and relaxed to both sides of each. The other methods were run only at the first site and r²SCAN's one or two highest tops, so they can miss their own highest. It's that atom's own barrier, with no field and no other defect. The charge is the whole cell's, and the barrier has no correction for its images. The film's strain energy is that of its atoms as they stand, with the guest taken away, over the untouched film. Its lasting change compares the last site with the first, each emptied and relaxed. Two of the film's atoms count as bonded up to 0.33 Å over their covalent radii's sum, unless both are Si, Ge, B or P and they share two or more N, O or C neighbours. A bond is listed as broken or made only if their distance also changes by over 0.5 Å, and a metal's contacts with metals, Si or Ge aren't listed.", "this_charge's_mean_energy_over_the_stablest_at_mid-gap_eV": {"r²SCAN": 0.0, "HSE06": 0.0}, "mean_barrier_eV": {"r²SCAN": 1.34, "r²SCAN+rVV10": 1.38, "PBEsol": 1.4, "HSE06": 1.28, "DD-PBE0": 1.36}, "methods_spread_percent_of_r²SCAN's": 9, "methods_agree_on_the_cells'_order": true, "rates": {"about": "log₁₀ of the rate a second of such a move, from each method's mean barrier, with an assumed prefactor of 10¹³ a second, no field, and the film and the charge unchanged. An error of 0.2 eV is 1.5 powers of ten at 400 °C.", "100 °C": {"r²SCAN": -5.1, "r²SCAN+rVV10": -5.6, "PBEsol": -5.9, "HSE06": -4.3, "DD-PBE0": -5.4, "r²SCAN's_slowest_and_fastest_cells": [-11.0, -0.7]}, "400 °C": {"r²SCAN": 3.0, "r²SCAN+rVV10": 2.7, "PBEsol": 2.5, "HSE06": 3.4, "DD-PBE0": 2.8, "r²SCAN's_slowest_and_fastest_cells": [-0.3, 5.4]}}, "by_cell": {"cell 1": {"search": "165 pulls and 3 bands met 108 sites and 24 converged saddles, in 12,773 force calls, of which the last 4,164 gained little or nothing.", "barrier_eV": {"r²SCAN": 1.78, "r²SCAN+rVV10": 1.82, "PBEsol": 1.74, "HSE06": 1.72, "DD-PBE0": 1.87}, "r²SCAN": {"lowest_site": {"film's_bonds_changed": "none", "neighbours_Å": "O 2.62, O 2.63, O 2.67, H 2.68, O 2.71, O 2.77, H 2.84, O 2.85, O 2.99", "guest's_Bader_charge_e": 1.72, "cell's_moment_μB": 0, "film's_strain_energy_eV": 1.58, "atoms_within_3.6_Å_of_the_guest_xyz": "O -2.40 0.69 0.80; O -1.39 -1.66 -1.48; O 1.71 0.25 2.04; H -0.65 2.46 -0.84; O 0.78 -2.55 -0.48; O -0.65 0.85 2.55; H -1.09 1.39 -2.22; O -0.55 -2.25 1.66; C -0.45 2.22 -1.89; O 1.79 0.50 -2.34; Si 0.79 -3.01 1.11; Si -2.25 0.53 2.45; Si -0.34 -2.94 -1.65; Si 1.35 2.09 -2.35; O 3.41 -0.70 0.36; Si 0.77 0.67 3.36; Si 2.84 -0.92 1.85"}, "highest_top": {"distance_from_the_lowest_site_Å": 8.7, "film's_bonds_changed_since_then": "none", "neighbours_Å": "O 2.45, O 2.47, O 2.52, H 2.83, O 3.15", "guest's_Bader_charge_e": 1.74, "cell's_moment_μB": 0, "lowest_empty_level": {"over_the_film's_valence_edge_eV": 2.75, "share_on_the_guest": 0.43}, "film's_strain_energy_eV": 1.41, "atoms_within_3.6_Å_of_the_guest_xyz": "O 0.43 -2.29 -0.73; O 1.87 1.48 -0.62; O 2.35 -0.90 -0.13; H -1.08 2.01 -1.66; O 0.39 3.02 0.83; Si 1.06 2.94 -0.65; Si 3.18 0.53 -0.23; Si 2.08 -2.49 -0.52; C -0.29 2.73 -1.90; H -2.21 -2.31 0.96; O -1.77 -2.16 -2.05; Si -0.97 -3.16 -1.04"}, "hops": [{"top_eV": 1.6, "neighbours_at_the_top_Å": "O 2.45, O 2.46, O 2.48", "next_site_eV": 0.72, "neighbours_there_Å": "O 2.61, O 2.65, O 2.65, O 2.67, O 2.73, O 2.73, O 2.83", "guest_moves_Å": 7.0, "film's_largest_move_Å": 2.3, "lesser_sites_passed": 1}, {"top_eV": 1.44, "top_is": "the highest point of a pull or a band, as no saddle converged", "neighbours_at_the_top_Å": "O 2.46, O 2.46, O 2.57, O 2.79, O 3.01, O 3.15", "next_site_eV": 0.98, "neighbours_there_Å": "O 2.49, O 2.54, O 2.56, O 2.57, H 2.83, O 2.83", "guest_moves_Å": 2.6, "film's_largest_move_Å": 2.3, "lesser_sites_passed": 1}, {"top_eV": 1.6, "top_is": "the highest point of a pull or a band, as no saddle converged", "neighbours_at_the_top_Å": "O 2.44, O 2.47, O 2.66, H 2.71, H 2.72, O 3.05", "next_site_eV": 0.44, "neighbours_there_Å": "O 2.60, O 2.63, O 2.64, O 2.66, O 2.66, O 2.71, O 2.92, O 3.01", "guest_moves_Å": 2.5, "film's_largest_move_Å": 2.8, "lesser_sites_passed": 1}, {"top_eV": 1.49, "neighbours_at_the_top_Å": "O 2.45, O 2.46, O 2.48", "next_site_eV": 0.55, "neighbours_there_Å": "O 2.55, O 2.63, O 2.68, O 2.74, O 2.76", "guest_moves_Å": 4.6, "film's_largest_move_Å": 1.4, "lesser_sites_passed": 1}, {"top_eV": 1.24, "top_is": "the highest point of a pull or a band, as no saddle converged", "neighbours_at_the_top_Å": "O 2.36, O 2.57, H 2.68, O 2.74, O 2.81, O 3.12", "next_site_eV": 0.07, "neighbours_there_Å": "O 2.59, O 2.63, O 2.65, O 2.67, H 2.67, O 2.72, H 2.79, O 2.84, O 3.15", "guest_moves_Å": 4.3, "film's_largest_move_Å": 2.2}, {"top_eV": 1.78, "neighbours_at_the_top_Å": "O 2.45, O 2.47, O 2.52, H 2.83, O 3.15", "next_site_eV": 0.51, "neighbours_there_Å": "O 2.64, O 2.70, O 2.71, O 2.74, O 2.74, O 2.81", "guest_moves_Å": 11.8, "film's_largest_move_Å": 2.0, "lesser_sites_passed": 4}], "film's_bonds_changed_at_the_end": "none", "lasting_change_in_the_film_eV": -0.01}}, "cell 2": {"search": "153 pulls and 11 bands met 54 sites and 9 converged saddles, in 6,902 force calls, of which the last 3,864 gained little or nothing.", "barrier_eV": {"r²SCAN": 1.22, "r²SCAN+rVV10": 1.28, "PBEsol": 1.4, "HSE06": 1.17, "DD-PBE0": 1.23}, "r²SCAN": {"lowest_site": {"film's_bonds_changed": "none", "neighbours_Å": "O 2.54, O 2.57, O 2.60, O 2.61, O 2.62, O 2.67, O 2.72, O 2.77, O 2.88", "guest's_Bader_charge_e": 1.67, "cell's_moment_μB": 0, "film's_strain_energy_eV": 1.8, "atoms_within_3.6_Å_of_the_guest_xyz": "O 0.40 1.71 1.84; O 2.15 0.40 -1.35; O -0.78 -0.42 -2.44; O -1.40 -1.89 1.13; O 0.46 -0.76 2.47; O -1.58 1.71 -1.32; O -2.69 0.17 0.36; O 0.43 -2.36 -1.38; O 1.22 2.58 -0.41; Si -0.12 -2.26 2.10; Si -0.95 1.18 -2.73; Si 1.79 1.94 -1.79; O 1.00 -2.86 1.08; Si 0.22 0.72 3.17; Si -2.94 -1.37 0.86; Si -2.94 1.63 -0.37; Si -0.59 -2.04 -2.64; O 0.54 1.82 -2.82; Si 1.61 -2.96 -0.42; Si 1.14 3.02 1.17; O 2.85 -1.94 -0.57"}, "highest_top": {"distance_from_the_lowest_site_Å": 5.3, "film's_bonds_changed_since_then": "none", "neighbours_Å": "O 2.42, O 2.49, O 2.49", "guest's_Bader_charge_e": 1.78, "cell's_moment_μB": 0, "lowest_empty_level": {"over_the_film's_valence_edge_eV": 2.48, "share_on_the_guest": 0.52}, "film's_strain_energy_eV": 1.27, "atoms_within_3.6_Å_of_the_guest_xyz": "O -1.65 -0.07 -1.77; O 1.16 2.16 0.41; O -0.11 1.84 -1.67; Si 0.52 3.09 -0.82; Si -1.47 1.40 -2.52; H 0.20 1.26 3.23; O -3.46 -0.54 0.02; Si -3.03 -0.97 -1.47"}, "hops": [{"top_eV": 0.53, "neighbours_at_the_top_Å": "O 2.50, O 2.51, O 2.52, O 2.53, O 2.55, O 2.59, O 2.94", "next_site_eV": 0.03, "neighbours_there_Å": "O 2.52, O 2.57, O 2.60, O 2.66, O 2.70, O 2.70, H 2.75, H 2.86, O 3.12", "guest_moves_Å": 3.1, "film's_largest_move_Å": 1.6}, {"top_eV": 1.22, "neighbours_at_the_top_Å": "O 2.42, O 2.49, O 2.49", "next_site_eV": 0.16, "neighbours_there_Å": "O 2.48, O 2.52, O 2.60, O 2.62, O 2.72, O 3.16", "guest_moves_Å": 5.1, "film's_largest_move_Å": 1.5, "lesser_sites_passed": 3}, {"top_eV": 1.1, "top_is": "the highest point of a pull or a band, as no saddle converged", "neighbours_at_the_top_Å": "H 2.56, O 2.57, O 2.58, H 2.62, O 2.70, O 2.76, O 2.92", "next_site_eV": 0.7, "neighbours_there_Å": "O 2.53, O 2.60, O 2.65, O 2.71, O 2.75, O 2.85", "guest_moves_Å": 2.7, "film's_largest_move_Å": 2.1}, {"top_eV": 0.83, "top_is": "the highest point of a pull or a band, as no saddle converged", "neighbours_at_the_top_Å": "O 2.47, O 2.58, O 2.78, O 2.84, O 3.02, O 3.13", "next_site_eV": 0.5, "neighbours_there_Å": "O 2.55, O 2.57, O 2.62, O 2.67, H 2.73, O 2.84, O 2.86", "guest_moves_Å": 0.6, "film's_largest_move_Å": 1.4}, {"top_eV": 0.93, "top_is": "a site with next to no barrier beside it", "neighbours_at_the_top_Å": "O 2.53, O 2.53, O 2.62, O 2.68, H 2.79", "next_site_eV": 0.93, "neighbours_there_Å": "O 2.53, O 2.53, O 2.62, O 2.68, H 2.79", "guest_moves_Å": 1.8, "film's_largest_move_Å": 1.4}], "film's_bonds_changed_at_the_end": "none", "lasting_change_in_the_film_eV": -0.07}}, "cell 3": {"search": "239 pulls and 6 bands met 104 sites and 16 converged saddles, in 11,168 force calls, of which the last 4,022 gained little or nothing.", "barrier_eV": {"r²SCAN": 1.01, "r²SCAN+rVV10": 1.05, "PBEsol": 1.04, "HSE06": 0.95, "DD-PBE0": 0.96}, "r²SCAN": {"lowest_site": {"film's_bonds_changed": "none", "neighbours_Å": "O 2.50, O 2.56, O 2.60, O 2.70, O 2.71, O 2.76, O 2.90", "guest's_Bader_charge_e": 1.72, "cell's_moment_μB": 0, "film's_strain_energy_eV": 1.51, "atoms_within_3.6_Å_of_the_guest_xyz": "O 1.95 1.13 1.09; O -1.91 1.68 0.23; O -0.72 1.53 -1.97; O -1.18 -1.65 1.78; O -0.96 0.82 2.39; O 1.68 1.76 -1.29; O 1.05 -0.72 2.61; Si -0.55 -0.66 2.93; Si 0.78 1.79 -2.64; Si -1.94 2.41 -1.27; Si -1.96 2.00 1.85; Si 2.54 2.25 0.02; Si 2.32 0.32 2.50; H 1.09 -0.61 -3.19; H -3.43 -0.98 -0.11"}, "highest_top": {"distance_from_the_lowest_site_Å": 10.0, "film's_bonds_changed_since_then": "none", "neighbours_Å": "O 2.42, O 2.51, O 2.61, H 2.66, H 2.67, H 2.80", "guest's_Bader_charge_e": 1.74, "cell's_moment_μB": 0, "lowest_empty_level": {"over_the_film's_valence_edge_eV": 2.87, "share_on_the_guest": 0.46}, "film's_strain_energy_eV": 1.44, "atoms_within_3.6_Å_of_the_guest_xyz": "O 2.17 -0.61 0.88; O 0.20 -1.34 2.11; O 2.01 1.66 -0.18; H -1.76 -0.48 -1.94; H -0.09 -0.23 -2.65; H -2.16 -1.78 0.03; H -2.55 -0.49 1.25; C -1.04 -0.78 -2.72; C -2.37 -1.56 1.09; Si 3.14 0.51 0.19; Si 1.85 -1.36 2.34; Si -1.15 -2.30 2.29"}, "hops": [{"top_eV": 0.62, "neighbours_at_the_top_Å": "O 2.51, O 2.52, O 2.56, O 2.68, H 2.78, H 2.78, H 2.81, H 2.82", "next_site_eV": 0.27, "neighbours_there_Å": "O 2.56, O 2.60, O 2.64, O 2.70, H 2.73, H 2.75, O 2.83, O 2.84", "guest_moves_Å": 3.7, "film's_largest_move_Å": 2.3, "lesser_sites_passed": 1}, {"top_eV": 0.7, "top_is": "the highest point of a pull or a band, as no saddle converged", "neighbours_at_the_top_Å": "O 2.45, O 2.50, O 2.52, O 2.55, H 2.60, H 2.65, H 2.73, H 2.75", "next_site_eV": 0.17, "neighbours_there_Å": "O 2.56, O 2.58, O 2.58, H 2.62, O 2.66, H 2.70, H 2.71", "guest_moves_Å": 1.0, "film's_largest_move_Å": 3.9, "lesser_sites_passed": 1}, {"top_eV": 0.57, "top_is": "the highest point of a pull or a band, as no saddle converged", "neighbours_at_the_top_Å": "O 2.48, O 2.65, H 2.67, H 2.69, O 2.71, O 3.10, O 3.15", "next_site_eV": 0.05, "neighbours_there_Å": "O 2.50, O 2.64, H 2.67, O 2.68, H 2.68, O 2.73, O 3.10, O 3.10", "guest_moves_Å": 2.2, "film's_largest_move_Å": 1.9}, {"top_eV": 0.7, "neighbours_at_the_top_Å": "O 2.47, O 2.51, O 2.53, H 2.61, H 2.70, O 3.02, O 3.06", "next_site_eV": 0.35, "neighbours_there_Å": "O 2.52, O 2.55, O 2.56, H 2.59, O 2.75, O 2.94, O 3.05", "guest_moves_Å": 3.6, "film's_largest_move_Å": 2.9}, {"top_eV": 0.62, "top_is": "the highest point of a pull or a band, as no saddle converged", "neighbours_at_the_top_Å": "O 2.40, O 2.52, H 2.53, O 2.62, H 2.74, H 2.75", "next_site_eV": 0.33, "neighbours_there_Å": "O 2.50, O 2.56, O 2.62, O 2.64, H 2.73, O 2.75, H 2.84, O 2.98", "guest_moves_Å": 2.6, "film's_largest_move_Å": 2.6, "lesser_sites_passed": 1}, {"top_eV": 1.01, "neighbours_at_the_top_Å": "O 2.42, O 2.51, O 2.61, H 2.66, H 2.67, H 2.80", "next_site_eV": 0.84, "neighbours_there_Å": "O 2.42, O 2.51, H 2.54, O 2.56", "guest_moves_Å": 2.9, "film's_largest_move_Å": 2.3, "lesser_sites_passed": 1}], "film's_bonds_changed_at_the_end": "none", "lasting_change_in_the_film_eV": 0.0}}}, "run_times": ["further relaxations at one charge, in r²SCAN at the searches' cutoff, in our DFT code, 3 runs (145 atoms): 1,888 to 2,252 s each on 8 vCPUs (Intel Xeon).", "a stretch of the search for hops, in r²SCAN at the searches' cutoff, in our DFT code, 9 runs (145 atoms): 3 to 8,445 s each on 16 vCPUs (AMD EPYC, Intel Xeon, Intel Xeon 6975P-C).", "single points in r²SCAN, with the search for lower states, in our DFT code, 11 runs (144 to 145 atoms): 86 to 1,200 s each on 8 vCPUs (AMD EPYC, AMD EPYC 9755, Intel Xeon).", "single points in r²SCAN, then r²SCAN+rVV10, then PBEsol, with the search for lower states, in our DFT code, 8 runs (145 atoms): 99 to 318 s each on 8 vCPUs (AMD EPYC, AMD EPYC 9755, Intel Xeon).", "single points in HSE06, then DD-PBE0, with the search for lower states, in our DFT code, 8 runs (145 atoms): 16 to 26 s each on one H100.", "relaxations of the film with the guest taken out, in r²SCAN at the searches' cutoff, in our DFT code, 3 runs (144 atoms): 402 to 510 s each on 4 vCPUs (AMD EPYC)."]}